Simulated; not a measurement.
{"formula": "C10H12Br2O4", "space_group": "P2_1/c", "property": "refractive index and optical absorption", "method": {"name": "r²SCAN+rVV10 by independent particles, moved to HSE06's gap, without excitons, local fields, phonons or spin–orbit coupling", "program": "dft", "known_error": "In our tests on three crystals of molecules or rare-gas atoms the refractive index was 6 to 9% too high, partly because their relaxed cells are denser than the measured ones."}, "notes": ["Local fields, which are strong in a molecule or a molecular ion, would lower the index most along its bonds, and can halve the birefringence, though they hardly changed a carbonate's.", "The onsets rest on HSE06's gap, which is too narrow in such crystals, and leave out excitons, which lower a real edge and so take back much of that error, or reverse it. In our two tests, that gap lay 0.3 and 0.4 eV above the measured edge of absorption.", "Coordinates of k are in the reciprocal axes of the conventional cell.", "The remaining notes are on the crystal's structure and ground state.", "In a crystal of molecules, the gap in r²SCAN+rVV10 was typically 35 to 45% narrower than by G₀W₀ in our tests."], "structure": {"cell": {"a": 13.666, "b": 5.403, "c": 7.938, "beta": 99.13}, "sites": [["C", "4e", 0.0128, 0.1175, 0.4663], ["C", "4e", 0.0885, 0.1601, 0.3796], ["C", "4e", 0.1594, 0.5258, 0.8386], ["C", "4e", 0.3004, 0.586, 0.7083], ["C", "4e", 0.3486, 0.0271, 0.0707], ["H", "4e", 0.0337, 0.7732, 0.0122], ["H", "4e", 0.1009, 0.1535, 0.8369], ["H", "4e", 0.2665, 0.7613, 0.6625], ["H", "4e", 0.296, 0.0793, 0.9591], ["H", "4e", 0.3535, 0.6203, 0.8239], ["H", "4e", 0.4046, 0.5973, 0.5352], ["O", "4e", 0.1625, 0.7443, 0.8769], ["O", "4e", 0.2248, 0.0787, 0.2494], ["Br", "4e", 0.4214, 0.1682, 0.6482]], "relaxed_in": "r²SCAN+rVV10", "starting_structure": "a measured one from the Crystallography Open Database"}, "values": {"refractive_index_at_long_wavelengths": 1.78, "electronic_permittivity": 3.16, "refractive_index_at_589_nm": 1.85, "refractive_index_at_589_nm_by_polarisation": {"at 38° from c": 1.6, "along b": 1.79, "at 29° from a": 2.12}, "birefringence_at_long_wavelengths": 0.39, "birefringence_at_589_nm": 0.516, "abbe_number": 13, "onset_of_direct_absorption_at_1_per_μm_eV": 3.54, "onset_above_band_gap_eV": 0.0, "onset_of_direct_absorption_at_10_per_μm_eV": 3.54, "direct_absorption_at_589_nm_per_μm": 0, "efficiency_of_an_ideal_solar_cell_0.5_μm_thick_by_direct_absorption_percent": 1.1}, "ground_state": {"method": "r²SCAN+rVV10", "program": "dft", "energy_above_hull_meV_per_atom": 244, "magnetic_order": "none"}, "notes_on_the_results": {"notes": ["Every transition is moved up by 0.76 eV, which makes the least direct gap 3.54 eV, as in HSE06. That is also its band gap.", "The transition across r²SCAN+rVV10's least direct gap, at the zone-boundary point k = (0.5, 0, 0), is allowed: its Kane energy 2|p|²/m is 1.47 eV, as a mean over polarisations.", "Some polarisation reaches 1 per μm at 3.54 eV, and at 3.84 eV all of them do, a spread of 0.30 eV. The first polarisation lies at 36° from a and the last at 40° from c, 84° apart.", "Up to 11 eV, the mean ε₂, smoothed by 0.1 eV, has 7 peaks, of which the lowest in energy and the most prominent are 4.7 at 3.9 eV, 1.4 at 6.8 eV, 2.4 at 8.0 eV and 3.2 at 8.8 eV.", "The remaining notes are on the crystal's structure and ground state.", "Its volume ends 8% smaller than in the measured structure from which it began. The calculation leaves out thermal and zero-point expansion."]}, "run_times": {"this_property": ["HSE06 single point with band energies (56 atoms, 18 k-points, bands at 7 k-points): 23 s on 32 vCPUs (AMD EPYC).", "r²SCAN+rVV10 single point with independent-particle optics (56 atoms, 36 k-points, 18-point k-mesh for the optics, 228 bands, k·p interpolation between the k-points): 32 s on 16 vCPUs (AMD EPYC).", "r²SCAN+rVV10 single point with independent-particle optics (56 atoms, 36 k-points, 1 k-point for the optics, 80 empty bands): 32 s on 16 vCPUs (Intel Xeon).", "Together these used 29 vCPU-minutes."]}}